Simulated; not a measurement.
{"formula": "La2Si4CN6", "space_group": "Pnma", "property": "dielectric response", "method": {"name": "r²SCAN perturbation theory, at 0 K", "program": "dft", "known_error": "In our tests against measurements, in r²SCAN, electronic permittivities of main-group and closed-shell compounds were typically 4% too high (65 crystals)."}, "notes": ["The indices and the reflectance, at normal incidence, hold well below the gap and above the vibrations, and the polarisability is by Clausius and Mossotti's relation. A single permittivity is a mean over directions, and the single index and the reflectance follow from the mean electronic permittivity. The principal indices are listed lowest first, and the birefringence is their spread.", "Tensors have x along a and y in the plane of a and b, and a Born tensor is that of the atom at its site's listed position, with a row for each direction of the field. An element's sites are numbered in the structure's order.", "The listed frequencies are harmonic, at Γ and transverse, with each degenerate set given once, and a negative one is imaginary. Stability away from Γ wasn't calculated.", "The remaining notes are on the crystal's structure and ground state.", "The gap in r²SCAN is typically 20 to 30% too narrow, by our tests."], "values": {"static_permittivity": null, "electronic_permittivity": 5.7, "ionic_permittivity": null, "refractive_index": 2.39, "principal_refractive_indices": [2.362, 2.376, 2.427], "birefringence": 0.065, "reflectance_below_the_gap": 0.168, "electronic_polarisability_Å3_per_formula_unit": 23.5, "static_permittivity_tensor": null, "electronic_permittivity_tensor": [[5.58, 0, 0], [0, 5.65, 0], [0, 0, 5.89]], "born_charges_e": [{"site": "La1", "mean": 4.23, "tensor": [[4.02, 0, 0.42], [0, 4.08, 0], [0.45, 0, 4.59]]}, {"site": "La2", "mean": 4.3, "tensor": [[4.31, 0, 0.32], [0, 4.09, 0], [0.45, 0, 4.5]]}, {"site": "Si1", "mean": 3.07, "tensor": [[3.46, 0, 0.02], [0, 2.83, 0], [0.04, 0, 2.92]]}, {"site": "Si2", "mean": 2.94, "tensor": [[2.53, 0, 0.08], [0, 3.13, 0], [-0.22, 0, 3.17]]}, {"site": "Si3", "mean": 3.09, "tensor": [[2.93, 0.15, 0.22], [0.08, 3.13, 0.07], [0.14, 0.03, 3.2]]}, {"site": "C", "mean": -2.49, "tensor": [[-2.62, 0, 0], [0, -2.41, 0], [0.09, 0, -2.43]]}, {"site": "N1", "mean": -2.97, "tensor": [[-2.54, 0, 0.2], [0, -3.35, 0], [0.17, 0, -3.01]]}, {"site": "N2", "mean": -3.05, "tensor": [[-3.04, 0, -0.03], [0, -2.44, 0], [0.07, 0, -3.67]]}, {"site": "N3", "mean": -3.11, "tensor": [[-3.46, -0.14, 0.08], [-0.02, -3.04, 0.28], [0.01, 0.24, -2.84]]}, {"site": "N4", "mean": -2.99, "tensor": [[-2.53, 0.38, 0.52], [0.27, -3.05, -0.19], [0.31, -0.25, -3.39]]}], "infrared_active_frequencies_cm-1": [-75, 89, 95, 101, 133, 138, 149, 150, 171, 177, 189, 223, 259, 268, 271, 276, 322, 328, 363, 366, 378, 389, 393, 417, 430, 437, 443, 464, 480, 490, 512, 530, 534, 573, 630, 642, 653, 669, 671, 677, 678, 697, 697, 727, 729, 759, 767, 799, 815, 832, 832, 876, 881, 882, 924, 946, 990, 1004, 1007], "permittivity_that_each_adds": null, "other_optical_frequencies_cm-1": [-91, 42, 63, 76, 84, 89, 109, 111, 123, 127, 132, 138, 140, 142, 153, 156, 158, 171, 173, 176, 199, 212, 216, 235, 257, 269, 273, 277, 297, 304, 308, 322, 325, 334, 354, 365, 376, 378, 380, 385, 390, 395, 417, 423, 430, 431, 442, 454, 463, 488, 488, 504, 507, 521, 526, 552, 560, 597, 623, 629, 643, 654, 655, 661, 683, 687, 691, 701, 707, 709, 718, 720, 728, 736, 751, 757, 807, 825, 826, 827, 828, 834, 861, 874, 886, 887, 904, 922, 924, 924, 924, 952, 1000, 1033], "highest_polar_longitudinal_frequency_cm-1": 1028}, "structure": {"cell": {"a": 10.179, "b": 6.014, "c": 10.551}, "sites": [["La", "4c", 0.05, 0.25, 0.1047], ["La", "4c", 0.4089, 0.25, 0.0612], ["Si", "4c", 0.0172, 0.25, 0.7399], ["Si", "4c", 0.2972, 0.25, 0.5758], ["Si", "8d", 0.2275, 0.0037, 0.3305], ["C", "4c", 0.2047, 0.25, 0.7369], ["N", "4c", 0.2693, 0.25, 0.2545], ["N", "4c", 0.4648, 0.25, 0.6069], ["N", "8d", 0.0548, 0.5206, 0.3335], ["N", "8d", 0.2225, 0.51, 0.9871]], "relaxed_in": "r²SCAN", "starting_structure": "a calculated one from the Materials Project"}, "ground_state": {"method": "r²SCAN", "program": "dft", "energy_above_hull_meV_per_atom": 0, "magnetic_order": "none"}, "notes_on_the_results": {"notes": ["The static permittivity is too unsure to count as a result. A vibration at Γ is imaginary, at 91i cm⁻¹, so in r²SCAN the crystal would distort, unless zero-point motion or heat holds it. The ions' response holds only at a minimum. Moving the atoms along the vibration at 91i cm⁻¹ would lower the space group to P2_1/c. From the electrons and the real vibrations alone, the static permittivity would be 16.2 along a, 16.0 along b and 17.8 along c, with a mean of 16.7. That leaves out a polar vibration that came out imaginary or at zero, so a real crystal's value may be far higher for a field along that vibration's dipole.", "The lowest optical vibration's kinetic energy is 74% N and 18% La, and the highest one's 80% N and 20% Si.", "By site, the lowest vibration's kinetic energy is 41% N2, 18% N3, 17% La1 and 15% N4.", "The structure's symmetry forbids piezoelectricity."]}, "run_times": {"this_property": ["r²SCAN DFPT Γ-point phonons, permittivity and Born charges with their ground state (52 atoms, 24 k-points, further k-points of its own for the field's response): 4.1 min on 16 vCPUs (Intel Xeon)."]}}